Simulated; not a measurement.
{"formula": "UPu2S6", "space_group": "Immm", "property": "band gap", "method": {"name": "HSE06, without phonons or spin–orbit coupling", "program": "dft", "known_error": "We have no test on such magnets, and in our tests on four magnetic dioxides of actinides HSE06 missed the measured gap by 0.3 eV on average."}, "notes": ["The least direct gap is taken within one spin.", "HSE06's band edges were sought on its k-mesh, at points where the ground state's bands lie at or near their edges, and where its own levels pointed to a narrower gap. So a place that symmetry doesn't fix is usually taken from those bands, and is only rough.", "HSE06 with spin–orbit coupling isn't set up here for magnets.", "Spin–orbit coupling, which is left out, splits a partly filled f shell, and may change this gap markedly.", "Coordinates of k are in the reciprocal axes of the conventional cell.", "The remaining notes are on the crystal's structure and ground state.", "A partly filled 5f shell has several states in r²SCAN, and a calculation can end in one that is up to 0.1 eV per atom above the lowest, with another gap and another ranking of the magnetic orders.", "The ground state's moments on uranium and plutonium are the spins alone, without the orbital moments that spin–orbit coupling brings. The real moments on uranium and plutonium, and their order, may be quite different, or they may vanish.", "r²SCAN puts the filled 5f levels of uranium and plutonium too high and the empty ones too low, which can close a gap, and then makes its magnetic order unreliable.", "r²SCAN can give a metal moments that are too large, or that the real one lacks, and can choose the wrong order."], "caution": "The crystal's structure or ground state is in some doubt; see the notes after the results.", "values": {"band_gap_eV": 0.43, "gap_type": "indirect", "valence_top_at": "near k = (0, 0.5, 0.17)", "conduction_bottom_at": "Γ", "least_direct_gap_eV": 0.5, "least_direct_gap_at": "near k = (0, 0.44, 0)", "band_gap_with_spin_orbit_eV": null}, "structure": {"cell": {"a": 4.611, "b": 6.561, "c": 13.506}, "sites": [["U", "2a", 0, 0, 0], ["Pu", "4i", 0, 0, 0.333], ["S", "4h", 0, 0.2591, 0.5], ["S", "8l", 0, 0.2522, 0.1658]], "relaxed_in": "r²SCAN", "starting_structure": "a calculated one from the Alexandria database"}, "ground_state": {"method": "r²SCAN", "program": "dft", "energy_above_hull_meV_per_atom": 9, "band_gap_eV": 0.0, "band_gap_with_spin_orbit_eV": 0.0, "magnetic_order": "ferromagnetic", "kind_of_order_is_decided_in_this_method": false}, "notes_on_the_results": {"notes": ["Both edges belong to the majority spin.", "The remaining notes are on the crystal's structure and ground state.", "The magnetic order is undecided, since an order that lay near or below parallel spins in rougher runs has no final run on this structure.", "Spin–orbit coupling takes the ground state's density of states at the Fermi level from 0.36 to 0.57 per eV per atom. So large a change may come from a sharp peak, and is then unreliable."]}, "run_times": {"this_property": ["HSE06 single point with band energies, 4 runs (9 atoms, 72 k-points, spin-polarised): from 15 min (bands at 10 k-points) to 21 min (bands at 11 k-points) on 16 vCPUs, summing to 74 min.", "PBEsol+U single point, 2 runs (9 atoms, 16 k-points, spin-polarised): 21 to 82 s each on 4 vCPUs (Intel Xeon).", "PBEsol+U search for the lowest filling of the orbitals (9 atoms, 16 k-points, spin-polarised, light settings): 2.5 min on 4 vCPUs (Intel Xeon).", "Together these used 20 vCPU-hours."]}}